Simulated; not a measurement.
{"formula": "LiBaB9O15", "space_group": "R-3c", "property": "relaxed structure and ground state", "method": {"name": "optB86b-vdW", "program": "VASP 6.6.1", "in_general": "The crystal is relaxed with density functional theory in VASP, a plane-wave PAW code, using optB86b-vdW, a nonlocal van der Waals functional, with spin. DFT starts from a learned potential's guess (PET-MAD or PET-OMat) where that lies near the starting structure, and from the starting structure too where the guess goes far. A few collinear magnetic orders are tried wherever a moment survives, and the relaxation keeps the starting symmetry unless such an order lowers it. All this is at 0 K, for perfectly ordered crystals, without zero-point energy, spin–orbit coupling or a Hubbard U. VASP gives the energies, forces and stresses, and our own optimiser moves the atoms and the cell, with the stress corrected for the finite cutoff."}, "values": {"volume_Å3_per_atom": 11.52, "density_g_per_cm3": 2.67, "formation_energy_eV_per_atom": -2.636, "band_gap_eV": 5.61, "least_direct_gap_eV": 5.61, "magnetic_order": "none"}, "structure": {"cell": {"a": 11.003, "c": 17.139}, "sites": [["Li", "6a", 0, 0, 0.25], ["Ba", "6b", 0, 0, 0], ["B", "18e", 0.4313, 0, 0.25], ["B", "36f", 0.064, 0.2679, 0.1882], ["O", "18e", 0.1719, 0, 0.25], ["O", "36f", 0.0148, 0.2685, 0.9734], ["O", "36f", 0.1079, 0.5517, 0.7928]], "relaxed_in": "optB86b-vdW", "starting_structure": "a measured one from the Crystallography Open Database", "before_relaxation": {"space_group": "R-3c", "cell": {"a": 10.964, "c": 17.033}, "sites": [["Li", "6a", 0, 0, 0.25], ["Ba", "6b", 0, 0, 0], ["B", "18e", 0.4306, 0, 0.25], ["B", "36f", 0.0646, 0.268, 0.1887], ["O", "18e", 0.1716, 0, 0.25], ["O", "36f", 0.016, 0.2688, 0.9725], ["O", "36f", 0.1067, 0.5514, 0.7933]]}}, "measured": ["The calculation began from the structure of COD 4336051 (Wu et al., Inorganic Chemistry, 2013, doi:10.1021/ic4015465)."], "notes_on_the_results": {"notes": ["Relaxed LiBaB₉O₁₅: space group R-3c, 52 atoms in the primitive cell, 11.52 Å³ per atom, 2.67 g/cm³", "Neighbours: Li has 3 O at 1.89 Å [LiO₃ trigonal plane]. Ba has 12 O (6 at 2.91 and 6 at 3.05 Å). B1 has 4 O (2 at 1.47 and 2 at 1.48 Å). B2 has 3 O (2 at 1.36 and 1 at 1.41 Å). O1 has 2 B at 1.41 Å (120° apart) and 1 Li at 1.89 Å. O2 and O3 have 2 B at 1.36 to 1.48 Å (118 to 122° apart) and 1 Ba at 2.91 to 3.05 Å.", "Formation energy: −2.636 eV per atom, from bcc Li (space group Im-3m), bcc Ba (space group Im-3m), α-rhombohedral B (space group R-3m) and O₂ molecules.", "Magnetism: no moments survive from a start with parallel spins.", "Band gap (optB86b-vdW): 5.61 eV, direct, at Γ."]}, "run_times": {"this_calculation": ["The learned potential PET-MAD, first guess at the structure, which DFT may not use (52 atoms): 15 s on 4 vCPUs (AMD EPYC).", "VASP, optB86b-vdW single point, 2 runs (52 atoms): 4.6 min (3×3×3 k-mesh, spin-polarised, light settings) and 4.8 min (50 k-points) on 32 vCPUs (Intel Xeon).", "The learned potential PET-OMat, finite-difference Hessian to precondition DFT's relaxation (52 atoms): 11 s on 4 vCPUs (AMD EPYC).", "VASP, optB86b-vdW relaxation (52 atoms, 3×3×3 k-mesh, 3 steps): 5.6 min on 32 vCPUs (Intel Xeon).", "VASP, optB86b-vdW single point with band energies (52 atoms, 3×3×3 k-mesh, bands at 30 k-points): 5.8 min on 32 vCPUs (AMD EPYC).", "Together these used 11 vCPU-hours."]}}